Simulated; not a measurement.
{"title": "F* + H* → HF(g), at the two atoms of one dimer (Ge–F and Ge–H) on otherwise Cl-covered Si(001)-2×1", "sort": "recombinative desorption", "process": "epitaxy on Si from the vapour, or its doping, pretreatment or contamination", "equation": "F* + H* → HF(g)", "surface": "Cl-covered Si(001)-2×1: rows of dimers, eight to a cell. Each dangling bond bears Cl, except at the reacting site. The site is the two atoms of one dimer (Ge and Ge), of which the first bears F and the second H. In the equation, * marks a group on the surface.", "series": [{"series": "recombinative desorption, as the reaction changes (crystal: Si; face: (001)-2×1; cover of the other sites: Cl; site: the two atoms of one dimer; site's atoms: Ge and Ge)", "what_changes": "the reaction", "here": "F* + H* → HF(g), at the two atoms of one dimer (Ge–F and Ge–H)"}, {"series": "recombinative desorption, as the cover of the other sites changes (reaction: F* + H* → HF(g); crystal: Si; face: (001)-2×1; at the two atoms of one dimer (Ge–F and Ge–H))", "what_changes": "the cover of the other sites", "here": "Cl"}, {"series": "recombinative desorption, as the site's atoms change (reaction: F* + H* → HF(g); crystal: Si; face: (001)-2×1; cover of the other sites: Cl; site: the two atoms of one dimer)", "what_changes": "the site's atoms", "here": "at the two atoms of one dimer (Ge–F and Ge–H)"}], "method": {"slab": "The slab has 7 atomic layers, and was built at the bulk's r²SCAN+rVV10 lattice constants. Its lowest two layers are held, as is the underside's ending of H. The top's reconstruction and cover were chosen, and weren't tested against others. For this record DFT relaxed all but the 64 held atoms of the slab's 160 (Ge₂Si₁₁₀H₃₃Cl₁₄F), in a periodic cell of 15.37 by 15.37 Å at 90° (2.36 nm²) that is 25 Å high. Any DFT that went into making the slab beforehand, as for its lattice constants, was done in our DFT code, another plane-wave PAW code.", "dft": "Plane-wave PAW DFT in VASP 6.6.1, with a cutoff of 500 eV, the single k-point (0.25, 0.25), Gaussian smearing of 0.02 eV and a dipole correction. Each gas is one molecule in a box, at the same cutoff. The PAW datasets are VASP's Cl_h, F_GW_new, Ge_d, H_GW and Si, whose projectors are applied in real space on slabs. Structures were converged on r²SCAN+rVV10's own forces, to 0.03 eV/Å unless a doubt says otherwise, by our optimiser, in which a learned potential only chooses the next point. Each energy is then a single point from a fresh start, with its total moment held at a whole number. Where a closed shell on a slab had orbitals that polarise easily, or a narrow gap, a start with opposed moments was tried too, and a triplet if that won, if the gap was narrow or, in r²SCAN+rVV10, if one atom had filled and empty levels close together. A molecule with a small gap was tried at other total moments. Other methods began from r²SCAN+rVV10's moments, and on a slab kept an open shell's total. The lowest state is given, and that search can miss a lower one. The values in HSE06-D3(BJ), rev-vdW-DF2 and RPBE are such single points on r²SCAN+rVV10's structures, and not those methods' own minima or saddles. RPBE has no dispersion term, so can put a state that dispersion binds, as it does a large adsorbed molecule, far too high. Short launches in RPBE start each run, seed its spins, and print the charges of r²SCAN+rVV10's orbitals, which they then hold still. Their energies and forces, of which VASP can warn, aren't used.", "search": "Paths were searched with the potential PET-MAD (PET-MAD-S 1.6, learned from r²SCAN without spin), with D3(BJ) added. From 3 choices of reacting atoms it relaxed 189 poses with the bonds half made, tried to climb from 3 of them to saddles, and drove the bonds from 20 other starts, and found 23 paths, repeats included. One of the lowest paths was then tried in DFT. Each saddle has a negative curvature in DFT, and was followed down on both sides. A lower path, or another reaction altogether, may exist.", "clusters": "A value “on a cluster” is the slab's in HSE06-D3(BJ), plus the named method's less HSE06-D3(BJ)'s on H13FGe2Si7, which is cut from each structure around the reacting atoms, with H on its 12 cut bonds. A gas is its own cluster. Those runs are PySCF's, all-electron and scalar-relativistic (X2C), with density fitting and no counterpoise correction. The functionals are in x2c-TZVPPall with added diffuse functions, and the VV10 and rVV10 terms are evaluated on densities that were converged without them. Whatever the cluster leaves out, such as most of a molecule's binding by dispersion, stays the hybrid's. As a test of the cut, the change from r²SCAN+rVV10 to HSE06-D3(BJ) in the barrier differs by 0.04 eV between cluster and slab, or 2% of that value. In six other cases, ωB97M-V's values on a cluster lay a mean 0.07 eV (6%) from its values on the whole slab in our DFT code, mostly binding more, and 0.19 eV (25%) for one adsorption.", "zero_point_terms": "They are harmonic, from the vibrations of 8 atoms at and around the reacting bonds, with all the others held. Each is for r²SCAN+rVV10's own states, and needn't suit a method whose value is between others. DFT's are from central differences of 0.03 Å, which soften the turning of an X–H, so that a free H₂'s or HF's reads up to about 200i cm⁻¹. "}, "known_errors": ["This sort of step missed our check against measurements. Against 6 measured barriers to the desorption of H₂ from Si, Ge and diamond, and of HCl and HBr from Ge, with zero-point terms added and the lowest of our mechanisms for each, r²SCAN+rVV10 was off by 0.33 eV on average (15% of their mean size), and too high in 4. On the same structures the error was 0.34 eV (15%) in HSE06-D3(BJ), 0.43 eV (19%) in rev-vdW-DF2, 0.49 eV (21%) in RPBE. Of 8 differences over 0.3 eV between those cases, r²SCAN+rVV10 had the right sign in 8, and was off by 0.63 eV (39%) on average. Most of the references rest on desorption peaks with an assumed prefactor, and are uncertain by about 15%. The largest misses, on diamond, are each for one mechanism. These checks, and any counts of repeated searches, are from calculations in our DFT code, another code. On our DFT code's structures for 81 cases, VASP's barriers and energies differed from that code's by a mean 0.016 eV in r²SCAN+rVV10 (1.4% of their mean size), by 0.009 eV or less in HSE06-D3(BJ) and RPBE (under 1%), and by 0.031 eV in rev-vdW-DF2 (3%). In the 38 quickest of 64 cases that were repeated whole, r²SCAN+rVV10's values differed by a median 0.013 eV (1%). But three of those searches ended with another path or site, and had values up to fourfold, or 1.5 eV, apart.", "In 94 random steps of this kind, a second search with two to four times the tries found a path more than 0.1 eV lower, or one with no barrier, in 6, where barriers averaged 1.0 eV. Six slower ones hadn't ended, and neither search can find a mechanism that wasn't among its routes.", "In our DFT code, a finer k-mesh moved barriers and reaction energies by under 0.01 eV on average (under 1%), and by 0.17 eV at most.", "Energies are electronic ones, extrapolated to no smearing, with no zero-point, thermal or entropy terms and no spin–orbit coupling. They hold for this slab and coverage, and the slab's size wasn't varied for this case."], "reacting_bonds": {"site_and_mechanism": "the two groups join and leave", "bonds_to_form": ["F159–H160"], "bonds_to_break": ["Ge12–H160"], "pairs_that_the_search_drew_together": ["Ge12–F159"], "bonds_free_to_break_or_stay": ["Ge11–F159"]}, "outcome": "One saddle was found on the path.", "values": [{"quantity": "barrier", "definition": "The energy of the saddle less that of the surface before the step.", "eV": {"r²SCAN+rVV10": 1.75, "HSE06-D3(BJ)": 1.83, "rev-vdW-DF2": 1.57, "RPBE": 1.64, "ωB97M-V on a cluster": 1.96}, "agreement": "The slab's 3 methods with dispersion span 0.26 eV, or 15% of r²SCAN+rVV10's value.", "zero_point_term_to_add_eV": {"r²SCAN+rVV10": -0.09}}, {"quantity": "reverse barrier", "definition": "The energy of the saddle less that of the path's end.", "eV": {"r²SCAN+rVV10": 0.35, "HSE06-D3(BJ)": 0.51, "rev-vdW-DF2": 0.41, "RPBE": 0.51, "ωB97M-V on a cluster": 0.57}, "agreement": "The slab's 3 methods with dispersion span 0.16 eV, or 46% of r²SCAN+rVV10's value.", "zero_point_term_to_add_eV": {"r²SCAN+rVV10": -0.1}}, {"quantity": "reaction energy", "definition": "The energy of the products apart less that of the surface before the step. It's negative where the step releases energy. The surface after is the lowest of 3 relaxed forms.", "eV": {"r²SCAN+rVV10": 1.78, "HSE06-D3(BJ)": 1.62, "rev-vdW-DF2": 1.46, "RPBE": 1.2, "ωB97M-V on a cluster": 1.77}, "agreement": "The slab's 3 methods with dispersion agree on the sign, and span 0.32 eV, or 18% of r²SCAN+rVV10's value. RPBE, without dispersion, has the same sign as r²SCAN+rVV10.", "zero_point_term_to_add_eV": {"r²SCAN+rVV10": -0.02}}, {"quantity": "reaction energy before anything leaves", "definition": "The energy of the path's end less that of the surface before the step.", "eV": {"r²SCAN+rVV10": 1.4, "HSE06-D3(BJ)": 1.32, "rev-vdW-DF2": 1.16, "RPBE": 1.13, "ωB97M-V on a cluster": 1.39}, "agreement": "The slab's 3 methods with dispersion agree on the sign, and span 0.24 eV, or 17% of r²SCAN+rVV10's value. RPBE, without dispersion, has the same sign as r²SCAN+rVV10.", "zero_point_term_to_add_eV": {"r²SCAN+rVV10": 0.02}}, {"quantity": "desorption energy of what leaves", "definition": "The energy of the products apart less that of the path's end. It includes the surface's relaxation afterwards, and no barrier to it was searched for.", "eV": {"r²SCAN+rVV10": 0.38, "HSE06-D3(BJ)": 0.3, "rev-vdW-DF2": 0.3, "RPBE": 0.07, "ωB97M-V on a cluster": 0.38}, "agreement": "The slab's 3 methods with dispersion agree on the sign, and span 0.08 eV, or 21% of r²SCAN+rVV10's value. RPBE, without dispersion, has the same sign as r²SCAN+rVV10.", "zero_point_term_to_add_eV": {"r²SCAN+rVV10": -0.04}}], "rate_constants": {"about": "log₁₀ of rates in s⁻¹ over one saddle at one site, by harmonic transition-state theory. Each takes its method's energies, and r²SCAN+rVV10's quantum vibrations of the atoms that the zero-point terms cover, with those under 50 cm⁻¹ raised to that. The spread is that of the methods with dispersion. It isn't the whole error, since tunnelling, other paths, anharmonic motion and the other atoms' entropy are left out. None is given where a barrier is too low for the theory, or from a molecule that the method binds by under 3kT. They haven't been checked against measurements, and aren't rates of growth or etching.", "tables": [{"of": "From the surface before the step over the saddle.", "rates": [{"celsius": 400, "log10_per_second": {"r²SCAN+rVV10": 0.6, "HSE06-D3(BJ)": 0.0, "rev-vdW-DF2": 2.0, "RPBE": 1.5, "ωB97M-V on a cluster": -0.9}, "spread_in_decades": 2.9}, {"celsius": 600, "log10_per_second": {"r²SCAN+rVV10": 3.5, "HSE06-D3(BJ)": 3.1, "rev-vdW-DF2": 4.6, "RPBE": 4.2, "ωB97M-V on a cluster": 2.3}, "spread_in_decades": 2.3}, {"celsius": 800, "log10_per_second": {"r²SCAN+rVV10": 5.4, "HSE06-D3(BJ)": 5.0, "rev-vdW-DF2": 6.3, "RPBE": 5.9, "ωB97M-V on a cluster": 4.4}, "spread_in_decades": 1.9}, {"celsius": 1000, "log10_per_second": {"r²SCAN+rVV10": 6.6, "HSE06-D3(BJ)": 6.3, "rev-vdW-DF2": 7.4, "RPBE": 7.1, "ωB97M-V on a cluster": 5.8}, "spread_in_decades": 1.6}]}, {"of": "Backwards from the path's end over the saddle. The molecule can desorb instead, so this doesn't rank gases by how readily they react.", "rates": [{"celsius": 400, "log10_per_second": {"r²SCAN+rVV10": 9.3, "HSE06-D3(BJ)": 8.1, "rev-vdW-DF2": 8.9, "RPBE": null, "ωB97M-V on a cluster": 7.7}, "spread_in_decades": 1.6}, {"celsius": 600, "log10_per_second": {"r²SCAN+rVV10": 9.6, "HSE06-D3(BJ)": 8.7, "rev-vdW-DF2": 9.3, "RPBE": null, "ωB97M-V on a cluster": 8.4}, "spread_in_decades": 1.2}, {"celsius": 800, "log10_per_second": {"r²SCAN+rVV10": 9.9, "HSE06-D3(BJ)": null, "rev-vdW-DF2": null, "RPBE": null, "ωB97M-V on a cluster": 8.9}}, {"celsius": 1000, "log10_per_second": {"r²SCAN+rVV10": 10.1, "HSE06-D3(BJ)": null, "rev-vdW-DF2": null, "RPBE": null, "ωB97M-V on a cluster": 9.2}}]}]}, "notes": ["HSE06-D3(BJ)'s exact exchange is on VASP's coarser grid (PRECFOCK = Fast). "], "states": {"about": "All of these are r²SCAN+rVV10's, unless a key names another method. An atom's number is its place in the cell, and a bonded neighbour is any atom within about 1.3 times the sum of the covalent radii, which at a saddle can be a mere contact. Energies count from the surface before the step, with any arriving gas far away. An imaginary wavenumber is from DFT's curvature along a direction that the optimiser's model gave, so its size is roughly a lower limit. Stiff vibrations are the harmonic ones above 1300 cm⁻¹, of the atoms around the reacting bonds alone. A slab's gap and edges are those of the whole thin slab at its k-points, surface states and underside included, so they aren't the material's own. Those points omit Γ, so they can overstate even the slab's gap, and serve only to compare states. Where a molecule has no bound empty level, its LUMO is a state of its box. The dipole is the whole cell's, and is positive where its positive end is on top. Bader's charges are left out where their basins were doubtful, and on a slab with covalent bonds between like atoms, where their signs can mislead. Hirshfeld's are on another scale, and are usually several times smaller. ", "in_order": [{"state": "the surface before the step", "is": "a minimum", "energy_eV": 0.0, "lengths_Å": {"F159–H160": 3.7, "Ge12–H160": 1.53, "Ge12–F159": 3.52, "Ge11–F159": 1.76}, "stiff_vibrations_per_cm": [2108], "bonded_neighbours_Å": {"Ge11": "F159 1.76, Si27 2.40, Si23 2.40, Ge12 2.50", "Ge12": "H160 1.53, Si28 2.39, Si24 2.39, Ge11 2.50", "F159": "Ge11 1.76", "H160": "Ge12 1.53"}, "hirshfeld_charges_e": {"Ge11": 0.19, "Ge12": 0.07, "F159": -0.25, "H160": -0.04}, "gap_eV": {"r²SCAN+rVV10": 1.85, "HSE06-D3(BJ)": 2.3}, "band_edges_from_the_vacuum_eV": {"r²SCAN+rVV10": {"highest_filled": -6.39, "lowest_empty": -4.54}, "HSE06-D3(BJ)": {"highest_filled": -6.71, "lowest_empty": -4.42}}, "dipole_e_Å": -1.19}, {"state": "the path's start", "is": "a minimum", "energy_eV": 0.0, "lengths_Å": {"F159–H160": 3.71, "Ge12–H160": 1.53, "Ge12–F159": 3.53, "Ge11–F159": 1.76}}, {"state": "the saddle", "is": "a saddle", "energy_eV": 1.75, "lengths_Å": {"F159–H160": 1.22, "Ge12–H160": 1.83, "Ge12–F159": 2.86, "Ge11–F159": 1.99}, "angles_deg": {"Ge12–H160–F159": 138, "Ge11–F159–H160": 84}, "imaginary_wavenumber_per_cm": 1090, "bonded_neighbours_Å": {"Ge11": "F159 1.99, Si23 2.38, Si27 2.38, Ge12 2.49", "Ge12": "H160 1.83, Si28 2.41, Si24 2.41, Ge11 2.49", "F159": "H160 1.22, Ge11 1.99", "H160": "F159 1.22, Ge12 1.83"}, "hirshfeld_charges_e": {"Ge11": 0.16, "Ge12": -0.03, "F159": -0.15, "H160": 0.06}, "gap_eV": {"r²SCAN+rVV10": 1.83, "HSE06-D3(BJ)": 2.27}, "dipole_e_Å": -1.12}, {"state": "the path's end", "is": "a minimum", "energy_eV": 1.4, "lengths_Å": {"F159–H160": 0.93, "Ge12–H160": 3.26, "Ge12–F159": 3.62, "Ge11–F159": 2.38}, "stiff_vibrations_per_cm": [3867], "bonded_neighbours_Å": {"Ge11": "Si23 2.39, Si27 2.39, Ge12 2.50", "Ge12": "Si24 2.47, Si28 2.47, Ge11 2.50", "F159": "H160 0.93", "H160": "F159 0.93"}, "hirshfeld_charges_e": {"Ge11": 0.13, "Ge12": -0.06, "F159": -0.11, "H160": 0.23}, "gap_eV": {"r²SCAN+rVV10": 1.58, "HSE06-D3(BJ)": 2.0}, "dipole_e_Å": -0.86}, {"state": "the surface after the step", "is": "a minimum", "bonded_neighbours_Å": {"Ge11": "Si27 2.48, Si23 2.48, Ge12 2.49", "Ge12": "Si28 2.38, Si24 2.38, Ge11 2.49"}, "hirshfeld_charges_e": {"Ge11": -0.02, "Ge12": 0.13}, "gap_eV": {"r²SCAN+rVV10": 1.22, "HSE06-D3(BJ)": 1.65}, "band_edges_from_the_vacuum_eV": {"r²SCAN+rVV10": {"highest_filled": -6.2, "lowest_empty": -4.98}, "HSE06-D3(BJ)": {"highest_filled": -6.52, "lowest_empty": -4.87}}, "dipole_e_Å": -1.08}, {"state": "the leaving gas", "is": "a molecule of HF", "lengths_Å": {"F159–H160": 0.92}, "stiff_vibrations_per_cm": [4052], "bonded_neighbours_Å": {"F159": "H160 0.92", "H160": "F159 0.92"}, "hirshfeld_charges_e": {"F159": -0.22, "H160": 0.22}, "homo_lumo_gap_eV": {"r²SCAN+rVV10": 9.72, "HSE06-D3(BJ)": 10.73}}]}, "structures": {"about": "Positions in Å of the reacting groups and the atoms that hold them, with the vacuum along +z. The slab is periodic in its plane, so two bonded atoms may be printed a cell apart. The minima and saddles are r²SCAN+rVV10's.", "the path's start": "Ge11 8.40 7.69 14.98; Ge12 10.90 7.69 15.05; Si23 7.77 5.72 13.75; Si24 11.44 5.75 13.76; Si27 7.77 9.65 13.75; Si28 11.44 9.62 13.76; F159 7.73 7.68 16.60; H160 11.44 7.69 16.49", "the saddle": "Ge11 8.59 7.69 14.73; Ge12 11.04 7.69 15.20; Si23 7.76 5.69 13.75; Si24 11.45 5.78 13.79; Si27 7.76 9.69 13.75; Si28 11.45 9.60 13.79; F159 8.61 7.69 16.72; H160 9.82 7.69 16.57", "the path's end": "Ge11 8.70 7.69 14.70; Ge12 11.10 7.69 15.41; Si23 7.77 5.71 13.73; Si24 11.43 5.84 13.81; Si27 7.77 9.66 13.73; Si28 11.43 9.53 13.81; F159 7.80 7.68 16.91; H160 8.56 7.68 17.46"}, "run_times": ["relaxations with the learned potential PET-MAD and D3(BJ) (160 atoms): 45 s on 8 vCPUs (Intel Xeon).", "search for the step's paths with the learned potential PET-MAD and D3(BJ) (160 atoms): 2,225 s on 16 vCPUs (AMD EPYC).", "single points of a molecule or a capped cluster in HSE06-D3(BJ), ωB97M-V, r²SCAN+rVV10, in a triple-zeta basis, in PySCF, 4 runs (21 to 23 atoms): 195 to 254 s each on 16 vCPUs (AMD EPYC, Intel Xeon).", "single points of a molecule or a capped cluster in HSE06-D3(BJ), ωB97M-V, r²SCAN+rVV10, in a triple-zeta basis, in PySCF (2 atoms): 7 s on 8 vCPUs (Intel Xeon)."]}